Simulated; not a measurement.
{"material": "rutile TiO₂ with 1 Zn for Ti and 2 Sb for Ti in 16 formula units, in the lowest arrangement found, stress-free", "wanted": "its energy against competing phases", "series": ["rutile TiO₂ with 1 Zn for Ti in 16 formula units, made neutral, in the lowest arrangement found, stress-free: what makes it neutral changes", "rutile TiO₂ with n times 1 Zn for Ti and 2 Sb for Ti, in the lowest arrangement found, stress-free: the share changes", "rutile TiO₂ with 1 M for Ti and 2 Sb for Ti in 16 formula units, in the lowest arrangement found, stress-free: M changes", "rutile TiO₂ with 1 Zn for Ti and 2 M for Ti in 16 formula units, in the lowest arrangement found, stress-free: M changes"], "method": "Plane-wave PAW DFT in VASP 6.6.1 (a patched build, r10), at 0 K and without spin, in a neutral periodic cell, Ti₁₃ZnSb₂O₃₂. It has a cutoff of 600 eV, mostly the GW potentials, a correction for Pulay stress, and 8 k-points, moved a quarter of a step off Γ. The learned potential PET-MAD relaxed all 27 distinct arrangements of the added and missing atoms. It then searched for distortions from 201 shaken starts, and PBEsol relaxed its lowest 7 minima and went on from the lowest. The arrangements had two searches, of which the second and longer favoured symmetric ones, and replaced the first only if PBEsol put it 3 meV per formula unit lower. Each functional relaxed the atoms and the lattice itself, and went on downhill wherever a vibration at Γ was unstable, alone or with a strain, whose stiffness was taken from the learned potential. So only distortions with this cell's period were tried. Each other phase has its own search and relaxations, in a cell and on a k-mesh of its own. The α-PbO₂-type cell had no test of its vibrations in DFT. HSE06's energies are for the r²SCAN+rVV10 structures, as PBEsol's on a fine k-mesh plus the hybrid's change from it on a coarse one.", "definitions": "A formula unit is that of the undoped host, TiO₂, with its share of any added or missing atoms. Energies have no zero-point or thermal part, and no surfaces. A cell's framework is the bonds of the cations on Ti's sites, up to 1.3 times each one's mean length. The cell counts as its phase while it keeps most of the ideal framework's bonds, gains few others, and keeps roughly its shape, so it may be tilted, distorted, or rebuilt around a dopant. Coordinations are Hoppe's effective ones.", "known_errors": ["Against measurements, where the first method is judged by marks that were set beforehand.", "The enthalpy from undoped rutile to anatase, brookite and α-PbO₂-type TiO₂, in r²SCAN+rVV10, PBEsol, the LDA and HSE06: 3 changes are off by 169%, 287%, 240% and 305% of their mean size (mark 50%); the sign is right in 0, 0, 0 and 0 of 3 (mark 100%). That misses.", "Every method here puts undoped anatase, brookite and α-PbO₂-type TiO₂ below rutile, though all three are measured to lie above it.", "In four cases, finer k-meshes moved these energies by up to 1.5 meV per formula unit (6% of that difference), and HSE06's by up to 4 meV (1% of that one).", "A doped cell is one arrangement, and not an average over them. So the arrangement, and the cell's shape, can decide the sign of a change, and of a trend with the share.", "The learned potential slightly favours polar forms. Of the first 135 cells that were searched again from another seed, two ended lower, by 1 and 4 meV per formula unit. "], "the anatase phase's energy over the rutile one's, in meV per formula unit": {"r²SCAN+rVV10": 55.3, "PBEsol": -7.1, "LDA": 25.2, "HSE06": -36.8, "methods_agree_on_the_sign": "no"}, "the α-PbO₂-type phase's energy over the rutile one's, in meV per formula unit": {"r²SCAN+rVV10": -16.0, "PBEsol": -12.6, "LDA": -19.8, "HSE06": 1.0, "methods_agree_on_the_sign": "too close to tell"}, "changes": {"from": "rutile TiO₂, stress-free", "the anatase phase's energy over the rutile one's, in meV per formula unit": {"r²SCAN+rVV10": 59.6, "PBEsol": 55.7, "LDA": 59.8, "HSE06": 54.5, "methods_agree_on_the_sign": "yes"}, "the α-PbO₂-type phase's energy over the rutile one's, in meV per formula unit": {"r²SCAN+rVV10": 10.6, "PBEsol": 9.8, "LDA": 8.7, "HSE06": 7.2, "methods_agree_on_the_sign": "yes"}}, "each_phase_in_r²SCAN+rVV10": {"rutile": {"space_group": "P1", "a_b_c_A": [4.608, 4.608, 2.978], "volume_per_formula_unit_A3": 31.61, "mean_bond_A_and_coordination": {"Ti": [1.954, 5.9], "Sb": [1.972, 6.0], "Zn": [2.045, 6.0]}, "framework's_bonds": {"ideal": 96, "lost": 0, "new": 0}, "largest_shift_from_an_ideal_site_A": 0.11, "HSE06_gap_eV": 3.44}, "anatase": {"space_group": "C2", "a_b_c_A": [3.798, 3.798, 9.643], "volume_per_formula_unit_A3": 34.78, "mean_bond_A_and_coordination": {"Sb": [1.964, 6.0], "Ti": [1.947, 5.9], "Zn": [2.06, 5.8]}, "framework's_bonds": {"ideal": 96, "lost": 0, "new": 0}, "largest_shift_from_an_ideal_site_A": 0.16, "HSE06_gap_eV": 3.81}, "α-PbO₂-type": {"space_group": "C2", "a_b_c_A": [4.557, 5.531, 4.925], "volume_per_formula_unit_A3": 31.03, "mean_bond_A_and_coordination": {"Ti": [1.942, 5.5], "Zn": [2.056, 5.6], "Sb": [1.977, 6.0]}, "framework's_bonds": {"ideal": 96, "lost": 0, "new": 0}, "largest_shift_from_an_ideal_site_A": 0.15, "HSE06_gap_eV": 3.92}}, "run_times": ["a search with the learned potential PET-MAD, 3 runs (48 atoms): 239 to 498 s each on 16 vCPUs (AMD EPYC).", "a search with the learned potential PET-MAD, 3 runs (48 atoms): 227 to 358 s each on 32 vCPUs (AMD EPYC, Intel Xeon).", "PBEsol relaxation in VASP, 29 runs (48 atoms): 160 to 1,326 s each on 32 vCPUs (AMD EPYC, Intel Xeon).", "PBEsol forces on displaced atoms in VASP, 44 runs (48 atoms): 1,567 to 3,581 s each on 32 vCPUs (AMD EPYC, Intel Xeon).", "r²SCAN+rVV10 relaxation in VASP, 7 runs (48 atoms): 894 to 3,181 s each on 32 vCPUs (AMD EPYC, Intel Xeon).", "PBEsol permittivity and Born charges by perturbation theory in VASP, 3 runs (48 atoms): 2,822 to 5,516 s each on 32 vCPUs (AMD EPYC, Intel Xeon).", "r²SCAN+rVV10 forces on displaced atoms in VASP, 16 runs (48 atoms): 909 to 3,155 s each on 32 vCPUs (AMD EPYC, Intel Xeon).", "r²SCAN+rVV10 forces on a crystal that slides across the grid in VASP, 3 runs (48 atoms): 1,284 to 3,464 s each on 16 vCPUs (Intel Xeon).", "r²SCAN+rVV10 relaxation under constant forces in VASP, 8 runs (48 atoms): 1,738 to 5,603 s each on 32 vCPUs (AMD EPYC).", "r²SCAN+rVV10 levels on a fine mesh in VASP (48 atoms): 1,771 s on 32 vCPUs (AMD EPYC).", "PBEsol relaxation under constant forces in VASP, 5 runs (48 atoms): 392 to 1,533 s each on 32 vCPUs (AMD EPYC, Intel Xeon).", "PBEsol levels on a fine mesh in VASP, 4 runs (48 atoms): 627 to 1,200 s each on 32 vCPUs (AMD EPYC, Intel Xeon).", "LDA relaxation in VASP, 4 runs (48 atoms): 151 to 1,288 s each on 32 vCPUs (AMD EPYC, Intel Xeon).", "LDA forces on displaced atoms in VASP, 7 runs (48 atoms): 264 to 2,264 s each on 32 vCPUs (AMD EPYC, Intel Xeon).", "LDA permittivity and Born charges by perturbation theory in VASP (48 atoms): 6,957 s on 32 vCPUs (AMD EPYC).", "LDA relaxation under constant forces in VASP, 4 runs (48 atoms): 514 to 1,570 s each on 32 vCPUs (AMD EPYC, Intel Xeon).", "LDA levels on a fine mesh in VASP (48 atoms): 1,069 s on 32 vCPUs (AMD EPYC).", "HSE06 single point in VASP, 3 runs (48 atoms): 1,548 to 2,178 s each on 32 vCPUs (AMD EPYC, Intel Xeon).", "dielectric-dependent hybrid single point in VASP (48 atoms): 2,049 s on 32 vCPUs (AMD EPYC)."]}